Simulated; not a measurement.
{"formula": "Fe7GaN2", "space_group": "Fm-3m", "property": "relaxed structure and formation energy", "method": {"name": "r²SCAN", "program": "dft", "known_error": "On magnetic metals in our tests, it missed measured formation enthalpies by 0.08 eV per atom and volumes by 2% on average. Its competing phases and elements may have used any of our builds. Put on one zero, their energies agreed within 0.13 meV per atom in nine of ten, but about one magnetic run in fifty ended in another state."}, "notes": ["A learned potential took the relaxation's first steps, and DFT finished it. No distortion of lower symmetry was looked for, except any that an order of spins or orbitals brings, so the crystal may be unstable against one.", "The hull is built from a list of measured and predicted phases of these elements, in the same method. Most of those were relaxed by a learned potential and then loosely by DFT, which in a few left the potential's cell as it was.", "In our tests the cohesive energies of 22 transition metals missed by 0.4 eV per atom on average, and a compound carries its elements' errors in proportion.", "The states at the Fermi level are averaged over about 0.1 eV.", "A label such as Fe1 counts that element's sites, in the structure's order.", "Our list of phases has no other structure of this formula, so none was compared.", "The relaxed crystal is itself among the listed phases, one from the Materials Project.", "r²SCAN can give a metal moments that are too large, or that the real one lacks, and can choose the wrong order."], "values": {"formation_energy_eV_per_atom": -0.059, "energy_above_hull_meV_per_atom": 123, "cohesive_energy_eV_per_atom": 4.57, "band_gap_eV": 0.0, "states_at_fermi_level_per_eV_per_atom": 0.62, "unenhanced_sommerfeld_coefficient_mJ_per_K2_per_mol_of_atoms": 1.46, "density_g_per_cm3": 7.42, "volume_Å3_per_atom": 10.94, "magnetic_order": "ferromagnetic", "kind_of_order_is_decided_in_this_method": true, "net_moment_μB_per_formula_unit": 17.5, "dimensions_of_bonding": 3, "is_polar": false, "nearest_neighbours_Å": {"Fe–N": 1.9, "Fe–Fe": 2.68, "Fe–Ga": 2.68}, "neighbours": {"Fe1": "12 Fe at 2.68 Å [cuboctahedron]", "Fe2": "2 N at 1.90 Å (180° apart), 10 Fe at 2.68 Å and 2 Ga at 2.68 Å", "Ga": "12 Fe at 2.68 Å [cuboctahedron]", "N": "6 Fe at 1.90 Å [NFe₆ octahedron]"}, "lowest_mixture_of_other_formulas": [{"formula": "Fe8N", "space_group": "I4/mmm", "share_of_atoms": 0.771, "formation_energy_eV_per_atom": -0.06, "structure_is_from": "the Materials Project"}, {"formula": "GaN", "space_group": "P6_3mc", "share_of_atoms": 0.2, "formation_energy_eV_per_atom": -0.653, "structure_is_from": "the Materials Project"}, {"formula": "FeN", "space_group": "F-43m", "share_of_atoms": 0.029, "formation_energy_eV_per_atom": -0.15, "structure_is_from": "the Materials Project"}], "energy_above_that_mixture_meV_per_atom": 123}, "structure": {"cell": {"a": 7.591}, "sites": [["Fe", "4a", 0, 0, 0], ["Fe", "24d", 0, 0.25, 0.25], ["Ga", "4b", 0.5, 0.5, 0.5], ["N", "8c", 0.25, 0.25, 0.25]], "relaxed_in": "r²SCAN", "before_relaxation": {"source": "a calculated one from the Materials Project", "space_group": "Fm-3m", "cell": {"a": 7.396}, "sites": [["Fe", "4a", 0, 0, 0], ["Fe", "24d", 0, 0.25, 0.25], ["Ga", "4b", 0.5, 0.5, 0.5], ["N", "8c", 0.25, 0.25, 0.25]]}}, "notes_on_the_results": {"notes": ["The formation energy is relative to ferromagnetic bcc Fe, α-Ga and N₂ molecules."]}, "run_times": {"relaxation_and_ground_state": ["The learned potential PET-OMat, first guess at the structure, which DFT may not use (10 atoms): 8 s on 4 vCPUs (AMD EPYC).", "r²SCAN single point, 15 runs: from 4 s (10 atoms, 432 k-points, light settings) to 26 s (10 atoms, 9×9×9 k-mesh, spin-polarised) on 4 vCPUs (AMD EPYC), summing to 3.1 min.", "r²SCAN single point, 6 runs (20 atoms, spin-polarised): from 12 s (256 k-points, light settings) to 58 s (216 k-points, light settings) on 16 vCPUs (AMD EPYC), summing to 2.2 min.", "r²SCAN relaxation, 4 runs (spin-polarised): from 8 s (10 atoms, 7×7×7 k-mesh, 5 steps) to 58 s (20 atoms, 245 k-points, 8 steps) on 16 vCPUs (AMD EPYC), summing to 1.8 min.", "r²SCAN single point (10 atoms, 432 k-points, spin-polarised, light settings): 51 s on 4 vCPUs (AMD EPYC).", "r²SCAN relaxation, 2 runs (20 atoms, 245 k-points, spin-polarised): 63 s (2 steps) and 6.5 min (10 steps) on 16 vCPUs (AMD EPYC).", "r²SCAN single point with band energies (10 atoms, 9×9×9 k-mesh, bands at 72 k-points, spin-polarised): 11 s on 16 vCPUs (AMD EPYC).", "Together these used 3.4 vCPU-hours."]}}